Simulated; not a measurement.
{"formula": "NaTlCl2", "space_group": "R-3m", "property": "effective masses", "method": {"name": "r²SCAN+rVV10 without spin–orbit coupling or phonons, as the bare bands' conductivity masses, averaged over each edge's carriers at 300 K", "program": "The DFT code and BoltzTraP2 26.3.1", "known_error": "Without spin–orbit coupling, masses in compounds of Tl, Pb, Bi, Po or At can be far off, and in our tests on two lead chalcogenides were about four times the measured ones or more."}, "notes": ["A carrier's mass is the harmonic mean over directions.", "The distance to the next band is the least at one k-point, among the states within 0.1 eV of the edge.", "Spin–orbit coupling on its heavy atoms can change the masses markedly.", "Coordinates of k are in the reciprocal axes of the conventional cell.", "The remaining notes are on the crystal's structure and ground state.", "Without spin–orbit coupling, the gap in r²SCAN+rVV10 of a halide of Tl or Pb is typically about 10% too narrow.", "With spin–orbit coupling a gap in r²SCAN+rVV10 is usually too narrow, so it needn't be nearer the real one than the gap without."], "structure": {"cell": {"a": 4.098, "c": 21.768}, "sites": [["Na", "3a", 0, 0, 0], ["Tl", "3b", 0, 0, 0.5], ["Cl", "6c", 0, 0, 0.2633]], "relaxed_in": "r²SCAN+rVV10", "starting_structure": "a calculated one from the Alexandria database"}, "values": {"electron_mass_mₑ": 0.61, "electron_masses_by_direction_mₑ": {"in the ab plane": 0.58, "along c": 0.67}, "electron_density_of_states_mass_mₑ": 1.3, "effective_density_of_conduction_states_at_300_K_per_cm3": 3.7e+19, "conduction_bottom_at": "zone-boundary point k = (0, 0.5, 1)", "distance_to_the_next_conduction_band_eV": 2.69, "hole_mass_mₑ": 0.96, "hole_masses_by_direction_mₑ": {"in the ab plane": 2.3, "along c": 0.44}, "hole_density_of_states_mass_mₑ": 1.3, "effective_density_of_valence_states_at_300_K_per_cm3": 3.8e+19, "valence_top_at": "zone-boundary point k = (0, 0, 1.5)", "distance_to_the_next_valence_band_eV": 1.12}, "ground_state": {"method": "r²SCAN+rVV10", "program": "dft", "energy_above_hull_meV_per_atom": 34, "magnetic_order": "none"}, "run_times": {"this_property": ["r²SCAN+rVV10 single point with band energies, 6 runs (4 atoms, 108 k-points): from 6 s (bands at 34 k-points) to 11 s (bands at 288 k-points) on 4 vCPUs (Intel Xeon), summing to 50 s.", "BoltzTraP2, band interpolation and Boltzmann transport (4 atoms, 2 bands, 592 irreducible k-points): 26 s on 4 vCPUs (AMD EPYC).", "Together these used 5.1 vCPU-minutes."]}}